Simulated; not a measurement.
{"formula": "Hf3Rh2CuGaAl2", "space_group": "Amm2", "property": "orbital make-up of the electronic states", "method": {"name": "r²SCAN, with Löwdin's projections of the states", "program": "our DFT code", "known_error": "In our tests on 61 crystals, our DFT code and VASP agreed within 0.05 eV on a centre and 1 point on a share nine times in ten, but another choice of orbitals often changes a share by 10 to 60% of itself, and typically moves a centre by 0.1 eV, or by 0.3 for an early metal's d and 0.7 for a metal's p."}, "notes": ["Our DFT code projects the states on free atoms' orbitals, made orthogonal by Löwdin's method, and our own script averages over energy, so counts and shares are approximate.", "A shell's centre is the mean energy of the middle 80% of its filled states, over all its element's atoms, and its marks are the means around their 10% and 90% points. Its count includes its share of the bonds, so a formally empty shell has one too.", "Energies are from the Fermi level, and states are counted down to −12 eV, or −17 for Hf 5d, Ga 4s, Ga 4p and Al 3p. A shell may have gaps between its marks, so its centre is a mean and needn't be a level. Weight in a distant band can pull a mark far out, and the centre too.", "Densities of states are of both spins, and are converged to about 5%, except beside narrow peaks and in dips. Those at the Fermi level are averaged over about 0.1 eV, so beside a steep edge they take in its tail.", "The rest of the states lies in shells that aren't named, such as most elements' outer s, or in no orbital, as between the atoms. Most metals' empty p shells aren't projected on, so their neighbours' counts and shares take in part of that weight.", "These states are calculated without spin–orbit coupling, which would split Hf 5d."], "structure": {"cell": {"a": 3.329, "b": 12.39, "c": 7.19}, "sites": [["Hf", "2a", 0, 0, 0], ["Hf", "4d", 0, 0.1983, 0.3979], ["Rh", "4e", 0.5, 0.1687, 0.0948], ["Cu", "2a", 0, 0, 0.5968], ["Ga", "2b", 0.5, 0, 0.3377], ["Al", "4e", 0.5, 0.1283, 0.7283]], "relaxed_in": "r²SCAN", "starting_structure": "a calculated one from the Open Quantum Materials Database"}, "values": {"filled_shells": {"Hf 5d": {"electrons_per_atom": 3.0, "centre_eV": -2.77, "lower_mark_eV": -5.7, "upper_mark_eV": -0.6}, "Rh 4d": {"electrons_per_atom": 8.3, "centre_eV": -3.2, "lower_mark_eV": -4.5, "upper_mark_eV": -1.5}, "Cu 3d": {"electrons_per_atom": 9.6, "centre_eV": -4.09, "lower_mark_eV": -5.0, "upper_mark_eV": -3.2}, "Ga 4s": {"electrons_per_atom": 1.1, "centre_eV": -7.07, "lower_mark_eV": -9.4, "upper_mark_eV": -2.4}, "Ga 4p": {"electrons_per_atom": 2.5, "centre_eV": -3.23, "lower_mark_eV": -6.8, "upper_mark_eV": -0.7}, "Al 3p": {"electrons_per_atom": 2.4, "centre_eV": -3.24, "lower_mark_eV": -6.7, "upper_mark_eV": -0.7}}, "states_at_the_fermi_level_per_eV_per_atom": 0.24, "mean_states_per_eV_per_atom_in_ranges_from_the_fermi_level": {"−1.5 to 0 eV": 0.54, "−0.3 to 0 eV": 0.35, "0 to 0.3 eV": 0.22, "0 to 1.5 eV": 0.44}, "shares_at_the_fermi_level_percent": {"Hf 5d": 40, "Rh 4d": 25, "Al 3p": 11, "Ga 4p": 6, "Cu 3d": 2, "Ga 4s": 1, "the rest": 14}, "states_at_the_fermi_level_per_eV_per_atom_of_its_element": {"Hf 5d": 0.29, "Rh 4d": 0.27, "Cu 3d": 0.048, "Ga 4s": 0.029, "Ga 4p": 0.12, "Al 3p": 0.12}}, "ground_state": {"method": "r²SCAN", "program": "our DFT code", "energy_above_hull_meV_per_atom": 16, "magnetic_order": "none"}, "notes_on_the_results": {"notes": ["Within 1.5 eV of the Fermi level the density of states, per eV and atom and averaged over about 0.1 eV, is highest (0.72) at +1.10 eV. Within 1.5 eV of the Fermi level it is lowest (0.21) at +0.10 eV."]}, "run_times": {"this_property": ["Our DFT code, r²SCAN single point with density of states (9 atoms, 396 k-points, 2,420-point k-mesh for the density of states): 68 s on 16 vCPUs (AMD EPYC)."]}}